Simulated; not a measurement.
{"formula": "Ba2MgZn2", "space_group": "C2/c", "property": "Bader charges", "method": {"name": "r²SCAN, with Bader's analysis of the density", "program": "our DFT code", "known_error": "In our tests on over 100 crystals, our DFT code's and VASP's mean charges of an element differed by 0.01 e in the median, and by about 0.3 e at most, in perchlorates, where our DFT code's match a calculation with all the electrons."}, "notes": ["A Bader charge is not an oxidation state: in a salt it's usually smaller, and in an alloy it also counts how the atoms share the space.", "Our own script averages the atoms' charges, and gives any maximum of the density on a bond between two like atoms of a non-metal or metalloid to those atoms.", "Electrons between the atoms, as in an electride, count as an atom's unless the density has a maximum there."], "structure": {"cell": {"a": 11.152, "b": 6.505, "c": 9.271, "beta": 104.22}, "sites": [["Ba", "8f", 0.1436, 0.1617, 0.1413], ["Mg", "4e", 0, 0.6269, 0.25], ["Zn", "8f", 0.1501, 0.3487, 0.4993]], "relaxed_in": "r²SCAN", "starting_structure": "a calculated one from the Alexandria database"}, "values": {"mean_charges_e": {"Ba": 1.04, "Mg": 0.4, "Zn": -1.24}, "mean_basin_volumes_Å3": {"Ba": 32.7, "Mg": 25.1, "Zn": 36.2}}, "ground_state": {"method": "r²SCAN", "program": "our DFT code", "energy_above_hull_meV_per_atom": 36, "magnetic_order": "none"}, "run_times": {"this_property": ["Our DFT code, r²SCAN single point with Bader charges (10 atoms, 300 k-points): 16 s on 16 vCPUs (AMD EPYC)."]}}